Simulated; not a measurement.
{"formula": "SiC", "space_group": "P6_3mc", "property": "point defect", "of": {"defect": "interstitial Ru"}, "method": {"name": "HSE06 supercell at one k-point, with the atoms relaxed from where r²SCAN left them after a search in PBEsol, and corrected for its size, with r²SCAN's changes of energy in a larger supercell of 184 atoms", "program": "VASP 6.6.1, with our DFT code for the band gap and the permittivities, and pydefect 0.10.1 for the correction", "known_error": "Twelve levels of V to Ni in five semiconductors, none an oxide or halide, lay 0.2 eV too near the valence band on average and up to 0.75; those tests had no larger supercell, no relaxation in the hybrid and no 4d or 5d guest. This method failed a later check on impurities of many sorts, though it would have passed without the cases in Ge. It missed 11 of 52 measured levels, and we allowed at most a fifth. With each missed one put at a band edge, it was off by 17% of the gap on average, and a guess of mid-gap by 24%. That leaves out 54 more, which it hadn't settled or hadn't been run for. Of the 33 in hosts other than Ge it missed 2, and was off by 9%, against that guess's 24%."}, "notes": ["Charges from +4 to −2 were calculated, in a supercell of 96 atoms whose images lie 10.1 Å apart. There, at one mean-value k-point, away from Γ, VASP relaxed 39 defect structures with PBEsol, and then, with r²SCAN, the best at each charge that the defect held. A relaxation stops, often at its first step in the second functional, once it is predicted to gain under 4 meV more in the first or 8 meV in the second, and that gain is counted. One that runs out of steps may have up to 50 meV left. The size correction (after Kumagai and Oba) uses a static permittivity of 9.8 to 10.4 by axis.", "Where Ru has a partly filled d or f shell, its levels are less sure, since its starting structures and spins come from semilocal functionals, and a hybrid too can misplace such a shell.", "Each charge's spin was chosen at a k-point that splits degenerate levels, and in PBEsol unless another came close there, so a higher one may be the true one. Only its likeliest places were calculated, so a lower one may have been missed. Only the nearest neighbours are listed, so longer bonds may be left out.", "The remaining notes are on the crystal's structure and ground state.", "A crystal with this formula and space group has been made, but this one began from another, predicted structure, and needn't have the same arrangement of atoms.", "The gap in r²SCAN is typically 20 to 30% too narrow, by our tests."], "caution": "Some of these results are doubtful; see the notes after them.", "structure": {"cell": {"a": 3.078, "c": 10.076}, "sites": [["Si", "2a", 0, 0, 0], ["Si", "2b", "1/3", "2/3", 0.2501], ["C", "2a", 0, 0, 0.1874], ["C", "2b", "1/3", "2/3", 0.4381]], "relaxed_in": "r²SCAN", "starting_structure": "a calculated one from the Alexandria database"}, "values": {"host_band_gap_eV": 3.14, "stable_charges": null, "transition_levels": [{"charges": "+2/+1", "above_valence_band_eV": 2.13, "below_conduction_band_eV": 1.01}, {"charges": "+1/-1", "above_valence_band_eV": null, "below_conduction_band_eV": null}, {"charges": "-1/-2", "above_valence_band_eV": 2.47, "below_conduction_band_eV": 0.67}], "capture_of_a_carrier": {"charge_before": 1, "captures": "hole", "zero_phonon_line_eV": 2.13, "relaxation_energy_eV": 0.33, "mean_phonon_energy_meV": 94, "huang_rhys_factor": 3.5, "classical_barrier_to_nonradiative_capture_eV": 2.42, "emission_peak_if_radiative_eV": 1.8, "emission_width_at_300_K_eV": 0.43}}, "ground_state": {"method": "r²SCAN", "program": "our DFT code", "energy_above_hull_meV_per_atom": 0, "magnetic_order": "none"}, "notes_on_the_results": {"notes": ["VASP then relaxed the perfect cell and seven of the defect's structures in HSE06, on the same lattice. The perfect cell's atoms hardly moved. The valence-band top is the perfect cell's highest level, moved by r²SCAN's step from its k-point to the true top, and the gap of 3.1 eV is HSE06's by our DFT code.", "At a charge of 0 it was run only without spin, between two states that have spin. So a lower state there may have been missed, and the level that skips it isn't settled.", "With r²SCAN, VASP also relaxed the states that are stable or nearly so in a larger supercell, of 184 atoms whose images lie 13.0 Å apart, and corrected them likewise. That changed their energies by −0.08 eV at +2, −0.01 eV at +1, +0.01 eV at 0, −0.08 eV at −1 and −0.12 eV at −2. HSE06 wasn't run in that cell, and its energies at those charges are given the same changes.", "As the Fermi level rises through the gap, the defect's charge seems to go from +2 to +1, then −1, then −2. (+2/+1) lies 2.13 eV above the valence-band top and 1.01 eV below the conduction-band bottom. (+1/−1) isn't settled, and came out 2.22 eV above the valence-band top and 0.92 eV below the conduction-band bottom. It takes more than one electron at once, but there the charge 0 lies 0.02 eV higher, so near that a negative U isn't shown. (−1/−2) lies 2.47 eV above the valence-band top and 0.67 eV below the conduction-band bottom.", "Counting from the valence-band top, the study from r²SCAN's energies, in the same gap, has (+2/+1) at 2.20 eV; (+1/0) at 2.22 eV; (0/−1) at 2.23 eV; (−1/−2) at 2.59 eV.", "At a charge of +2, it has 3 Si at 2.16 Å and 6 C at 2.19 Å. At a charge of +1, with one unpaired electron and 71% of the atoms' spin on one Ru, it has 5 Si at 2.14 to 2.60 Å and 6 C at 2.19 to 2.32 Å. At a charge of −1, with one unpaired electron and 77% of the atoms' spin on one Ru and one C, it has 4 C at 1.99 to 2.18 Å and 5 Si at 2.17 to 2.33 Å. At a charge of −2, it has 4 C at 2.10 Å and 6 Si at 2.25 to 2.28 Å.", "The defect's own relaxation in HSE06 gained 0.04 eV at +4, 0.03 eV at +3, 0.01 eV at +2, 0.01 eV at +1, 0.02 eV at 0, 0.01 eV at −1 and 0.02 eV at −2.", "At a charge of +1 the defect can capture a hole from the valence-band top, which frees 2.13 eV. The atoms then move, by 0.8 amu^½ Å in mass-weighted distance, and give 0.33 eV to phonons, so the emission peaks at 1.80 eV. Of that relaxation, 0.10 eV is the correction for the cell's size, mostly for the ions' polarisation beyond it. The motion and its forces are only those within the cell. By the forces that set off that motion, the phonons' mean energy is 94 meV, and so the Huang–Rhys factor is 3.5. That makes the band 0.42 eV wide at half its height in the cold, and 0.43 eV at 300 K. The two states' parabolas cross 2.4 eV up, which is the classical barrier to capture without light. Any error in HSE06's gap passes into these energies. Stiff modes rule the phonons' mean energy, so the Huang–Rhys factor is a lower bound. This isn't the light of a transition within Ru's own d or f shells, which wasn't calculated. In our one test, HSE06 put the emission of C in GaN 0.6 eV too low.", "HSE06 often makes so wide a gap too narrow, by a few tenths of an eV or, in the widest, by over 2 eV, so levels may lie further from one edge or both than is given, and one just inside the true gap may be missed.", "This defect has no settled list of stable charges in HSE06 or DD-RSH-CAM, so the functionals aren't compared on those, or on whether it has donor or acceptor levels. Of the levels that can be compared, (−1/−2) differs most: r²SCAN, HSE06 and DD-RSH-CAM put it 83%, 79% and 79% of the way up their gaps, and differ by 4% of the gap. Levels that aren't settled in HSE06 or DD-RSH-CAM are left out of this comparison, and the functionals may differ more on those. These results aren't independent: each hybrid starts from r²SCAN's structures and spins and tries no other charge, and r²SCAN takes HSE06's band edges.", "Across a series of dopants between the atoms in this crystal, r²SCAN, HSE06 and DD-RSH-CAM mostly agree on the trend of the levels that all three give as values. Among 19 dopants, 210 pairs of those levels have the same charges and lie at least 5% of the gap apart in some functional, and all three put 181 of these pairs in the same order. That leaves out any level that one of them doesn't settle, on which they may agree less. On whether a dopant can turn positive, negative, both or neither anywhere in the gap, they agree for 19 of the 19 whose stable charges all three give."]}, "run_times": {"this_property": ["Our DFT code, r²SCAN single point (8 atoms, 192 k-points): 10 s on 4 vCPUs (Intel Xeon).", "Our DFT code, HSE06 single point with band energies (8 atoms, 192 k-points, bands at 2 k-points): 10 s on 16 vCPUs (Intel Xeon).", "Our DFT code, r²SCAN single point with band energies (8 atoms, 300 k-points, bands at 4 k-points): 7 s on 4 vCPUs (Intel Xeon).", "Our DFT code, r²SCAN DFPT Γ-point phonons, permittivity and Born charges with their ground state (8 atoms, 192 k-points, further k-points of its own for the field's response): 13 s on 16 vCPUs (Intel Xeon).", "pydefect, finite-size charge corrections, 51 runs: 2 to 3 s each on 4 vCPUs (AMD EPYC), summing to 2.3 min.", "Its runs, timed or not, include those on the perfect crystal, and the semilocal search for the defect's structures."]}}